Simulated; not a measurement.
{"material": "amorphous SiO₂/largely crystalline HfO₂ with an oxide layer of Ce, at 10.9×10¹⁴ cations/cm²", "family": "thinner and thicker dipole layers between amorphous silica and largely crystalline hafnia", "design": {"dopant": "Ce", "codopant": null, "share": 50, "cations": 12}, "added_cations_1e14_per_cm2": {"Ce": 10.88}, "method": "Learned potentials made this structure. NEP89 quenched the two films, and PET-MAD relaxed them, and then, with every mass set to 25 u, melted the middle of the stack at 5000 K, held it at 3200 K for 4.5 ps, cooled it to 1400 K in 9 ps and then to 100 K, and relaxed it. r²SCAN at 500 eV (PAW, Γ point, dipole correction) then relaxed it for up to 12 steps, towards 0.12 eV/Å. Atoms tagged 0 stayed where the potentials put them, and those tagged 2 moved as one body. The undoped stacks' and crystalline oxides' values were calculated beforehand in the DFT code, with the same PAW files. A threshold shift is the vacuum step of a blank, which is the same stack with a layer of HfO₂, less this stack's. The blank's layer has as many cations as this one. What HSE06 adds to the blank is taken from a blank with eight. No cell was tested for whether bonds still join the silica to the hafnia.", "check_against_measurements": "At this dose the method failed its check. With La, Al and Y, mean shifts from the blank were 0.37 V off, where predicting no shift gives 0.29, though the three came out in the measured order. From the stack with no layer, which wasn't the check's zero, they were 0.20 V off. The measured values were interpolated or scaled from other doses, and the other elements and quantities are unchecked at this one. No measured shift was compared for Ce.", "limits": "There is no silicon channel, gate metal or fixed charge, and the layer was put at the interface by hand. The potentials have no explicit long-range electrostatics. PET-MAD's energies favour large dipoles more than r²SCAN's do, so it probably exaggerates differences between layers. The slab's free faces can set its gap. The melt's height is fixed by an assumed volume for each oxide, which the added thickness mostly repeats.", "note": "This is one small glass. Its step scatters from glass to glass by 0.6 to 1.2 V, depending on the layer, so only the mean of many is a prediction. A state's shares are as the DFT code divides it among the atoms, and another division would give other shares.", "zero_of_the_shifts": "The blank only adds HfO₂ to HfO₂, which should shift nothing, yet its vacuum step lies 0.41 ± 0.05 V from that of the stack with no layer, for an unknown cause. So the zero of these shifts is unsure by about that much, and those from the blank were mostly more negative than the measured ones.", "threshold_shift_of_all_cells_V": {"mean": -0.742, "standard_error": 0.063, "cells": 125, "mean_from_the_stack_with_no_layer": -0.341}, "r2SCAN": {"vacuum_step_hafnia_less_silica_eV": -0.803, "slab_gap_eV": 1.203, "highest_filled_state_shares": {"Si": 0.0, "O": 0.96, "Hf": 0.04, "Ce": 0.0}, "lowest_empty_state_shares": {"Si": 0.0, "O": 0.03, "Hf": 0.0, "Ce": 0.96}, "threshold_shift_V": -1.133, "largest_force_left_eV_per_angstrom": 0.215, "dopants": {"Ce": {"effective_coordination_number": 5.13, "oxygen_bond_angstrom": 2.226, "share_of_its_oxygens_on_Si": 0.44, "share_of_its_oxygens_on_Hf": 0.47}}, "Si_O_Si_bridges": 37, "oxygens_on_one_Si": 22, "O_O_bonds": 0}, "structure_from_the_learned_potentials": {"cell_angstrom": [10.5, 10.5, 31.0], "elements": "Si O Si Si Si O O Si O O Si O O O O O Si O Si O O O O Si O Si Si O O O O Si O O O Si Si Si O O O Si Si Si Si O Si O O O O O O Si O O Si O O O O O O O O O Si O O Si O O Hf Hf O O O O Hf O Hf O O O O O O O Hf O O O O Hf Hf O O O Hf Hf O O Hf Hf O O O Hf O O O O O O O Hf Hf O Hf O O O O O O O O Hf O Hf O Hf Hf O O Hf O Hf O Hf O Hf Hf O O O O Ce Ce O Ce O Ce O O Ce O O O O O O Ce Ce O O Ce O O Ce O Ce Ce O Ce O O O O O", "tags": "000101000001100001110101011000110100001110110110101011000011010011101011212221211122111211212222122122212211221122212211112211121211211221221111111111111111111111111111111111111111", "positions_angstrom": [[4.517, 4.554, 6.162], [3.075, 4.313, 6.855], [4.161, 9.939, 6.179], [6.339, 6.943, 10.932], [8.043, 7.101, 6.244], [1.052, 3.491, 12.624], [4.951, 3.144, 5.505], [3.866, 0.668, 8.66], [1.1, 3.578, 8.522], [8.564, 9.489, 8.61], [5.426, 1.963, 6.522], [0.416, 8.895, 12.932], [9.332, 9.707, 14.969], [9.339, 2.092, 8.25], [1.422, 2.11, 6.414], [8.844, 5.83, 5.648], [1.598, 0.598, 6.995], [4.268, 4.768, 11.784], [4.492, 8.316, 13.012], [8.493, 10.233, 11.07], [9.036, 8.365, 6.306], [7.923, 6.776, 14.769], [6.899, 2.22, 7.088], [0.929, 8.507, 11.434], [2.257, 0.732, 8.473], [5.71, 0.262, 13.881], [8.72, 8.934, 10.144], [7.51, 6.721, 7.742], [4.508, 1.939, 7.876], [8.569, 0.456, 6.353], [1.783, 9.759, 10.816], [5.82, 4.43, 12.095], [5.689, 4.797, 7.268], [0.508, 0.798, 14.21], [2.621, 10.382, 5.959], [6.006, 6.187, 8.041], [9.541, 4.578, 6.363], [8.461, 1.982, 6.869], [4.142, 0.444, 10.222], [5.748, 6.186, 9.613], [6.717, 5.784, 11.981], [9.264, 9.726, 7.143], [0.334, 9.642, 14.374], [5.002, 4.211, 14.909], [1.624, 3.633, 6.969], [9.084, 2.176, 12.719], [9.996, 3.454, 12.159], [5.227, 0.574, 5.707], [7.581, 7.846, 10.477], [0.638, 4.596, 6.104], [10.371, 6.823, 16.399], [5.017, 7.252, 7.32], [2.748, 1.42, 12.193], [3.064, 0.061, 11.415], [9.304, 4.631, 7.997], [4.519, 5.859, 5.17], [5.155, 7.275, 5.693], [0.322, 10.137, 7.188], [5.62, 9.072, 13.994], [5.196, 7.834, 11.636], [6.736, 7.377, 5.31], [6.432, 3.335, 11.071], [4.384, 8.617, 5.272], [4.37, 9.854, 7.818], [10.169, 8.297, 10.423], [9.759, 3.369, 10.482], [9.295, 6.494, 17.59], [8.979, 3.137, 5.847], [1.752, 7.118, 11.474], [10.008, 3.449, 8.882], [1.527, 9.117, 15.351], [7.163, 2.998, 18.248], [3.754, 2.907, 24.309], [2.205, 4.851, 21.781], [8.997, 1.496, 23.824], [3.756, 1.535, 25.784], [2.007, 4.025, 24.007], [3.214, 5.509, 17.56], [0.255, 2.91, 24.305], [2.823, 8.138, 17.553], [5.584, 9.616, 21.719], [2.216, 6.177, 20.113], [5.502, 1.496, 23.823], [3.752, 6.795, 25.754], [1.916, 3.498, 20.135], [5.048, 0.898, 20.888], [2.148, 0.862, 20.283], [2.009, 9.282, 23.995], [5.707, 6.435, 21.583], [5.431, 5.594, 15.63], [7.254, 4.355, 25.828], [7.51, 3.06, 22.176], [3.751, 4.353, 25.829], [0.258, 8.165, 24.275], [5.502, 5.503, 25.393], [9.003, 4.022, 24.013], [0.4, 4.291, 16.864], [3.76, 9.591, 25.813], [9.007, 0.24, 25.401], [3.721, 7.13, 19.09], [5.502, 4.023, 24.017], [0.256, 4.355, 25.822], [7.257, 8.162, 24.28], [3.645, 2.208, 20.441], [0.254, 6.795, 25.747], [5.5, 6.75, 23.801], [3.532, 3.172, 22.137], [9.012, 4.536, 21.783], [5.512, 9.28, 23.998], [2.007, 6.755, 23.797], [9.269, 8.632, 20.158], [5.047, 8.069, 20.432], [7.252, 1.537, 25.785], [0.259, 9.592, 25.813], [0.256, 1.536, 25.774], [9.126, 9.845, 21.714], [3.758, 8.162, 24.277], [7.252, 6.795, 25.756], [9.182, 3.151, 17.529], [3.88, 5.782, 22.124], [8.693, 1.231, 16.861], [5.953, 3.878, 13.628], [8.998, 6.751, 23.798], [7.261, 9.592, 25.819], [9.198, 3.451, 20.062], [10.064, 6.254, 18.959], [0.355, 8.468, 22.168], [2.006, 5.503, 25.386], [8.396, 5.161, 17.197], [7.252, 2.909, 24.31], [7.443, 5.569, 21.269], [8.965, 1.253, 14.794], [9.004, 5.503, 25.388], [0.213, 5.741, 21.674], [6.974, 8.142, 22.186], [5.509, 0.241, 25.402], [2.01, 1.498, 23.822], [0.28, 2.075, 20.498], [9.007, 9.28, 23.996], [2.01, 0.241, 25.399], [4.337, 2.98, 18.743], [1.921, 9.814, 21.721], [0.446, 7.285, 20.382], [6.651, 9.678, 16.654], [5.911, 0.637, 12.328], [2.24, 1.855, 16.325], [4.458, 0.87, 14.699], [2.426, 5.422, 12.587], [2.114, 6.989, 15.869], [3.694, 7.178, 13.826], [6.48, 7.671, 15.969], [5.42, 7.053, 17.761], [5.807, 1.153, 17.053], [3.72, 9.211, 22.337], [0.346, 2.182, 18.406], [2.484, 1.933, 14.225], [9.339, 4.815, 12.704], [3.569, 9.553, 12.577], [4.039, 0.218, 17.887], [3.423, 4.118, 14.457], [5.257, 3.19, 16.154], [1.98, 8.706, 20.059], [7.196, 1.947, 20.416], [8.599, 9.813, 18.186], [9.125, 0.787, 20.102], [0.26, 0.491, 21.913], [7.453, 1.528, 11.209], [5.034, 5.54, 19.776], [7.017, 0.899, 14.613], [2.081, 3.637, 17.771], [6.797, 0.384, 18.92], [5.667, 4.786, 17.899], [2.062, 10.311, 17.745], [0.249, 3.216, 22.198], [9.429, 5.355, 14.785], [1.141, 5.973, 14.265], [9.089, 3.198, 15.417], [8.207, 7.699, 17.59], [7.327, 0.182, 21.88], [0.176, 9.631, 17.887]]}, "structure_after_r2SCAN": {"cell_angstrom": [10.5, 10.5, 31.0], "elements": "Si O Si Si Si O O Si O O Si O O O O O Si O Si O O O O Si O Si Si O O O O Si O O O Si Si Si O O O Si Si Si Si O Si O O O O O O Si O O Si O O O O O O O O O Si O O Si O O Hf Hf O O O O Hf O Hf O O O O O O O Hf O O O O Hf Hf O O O Hf Hf O O Hf Hf O O O Hf O O O O O O O Hf Hf O Hf O O O O O O O O Hf O Hf O Hf Hf O O Hf O Hf O Hf O Hf Hf O O O O Ce Ce O Ce O Ce O O Ce O O O O O O Ce Ce O O Ce O O Ce O Ce Ce O Ce O O O O O", "tags": "000101000001100001110101011000110100001110110110101011000011010011101011212221211122111211212222122122212211221122212211112211121211211221221111111111111111111111111111111111111111", "positions_angstrom": [[4.517, 4.554, 6.162], [3.075, 4.313, 6.855], [4.161, 9.939, 6.179], [6.304, 7.126, 10.902], [8.043, 7.101, 6.244], [1.243, 3.744, 12.556], [4.951, 3.144, 5.505], [3.866, 0.668, 8.66], [1.1, 3.578, 8.522], [8.564, 9.489, 8.61], [5.426, 1.963, 6.522], [0.421, 9.12, 13.108], [9.545, 10.057, 15.216], [9.339, 2.092, 8.25], [1.422, 2.11, 6.414], [8.844, 5.83, 5.648], [1.598, 0.598, 6.995], [4.345, 4.902, 11.676], [4.529, 8.53, 12.978], [8.386, 10.565, 10.946], [9.036, 8.365, 6.306], [8.236, 7.13, 14.613], [6.899, 2.22, 7.088], [0.881, 8.755, 11.58], [2.257, 0.732, 8.473], [5.876, 0.445, 13.831], [8.661, 9.164, 10.192], [7.51, 6.721, 7.742], [4.508, 1.939, 7.876], [8.569, 0.456, 6.353], [1.696, 10.028, 10.959], [5.909, 4.591, 11.916], [5.689, 4.797, 7.268], [0.677, 1.1, 14.245], [2.621, 10.382, 5.959], [6.006, 6.187, 8.041], [9.541, 4.578, 6.363], [8.461, 1.982, 6.869], [4.12, 0.455, 10.22], [5.762, 6.293, 9.615], [6.741, 5.992, 11.961], [9.264, 9.726, 7.143], [0.494, 9.955, 14.501], [5.306, 4.404, 14.756], [1.624, 3.633, 6.969], [9.328, 2.482, 12.806], [10.186, 3.71, 12.104], [5.227, 0.574, 5.707], [7.496, 8.109, 10.536], [0.638, 4.596, 6.104], [10.547, 7.198, 16.255], [5.017, 7.252, 7.32], [2.857, 1.655, 12.174], [3.066, 0.245, 11.449], [9.304, 4.631, 7.997], [4.519, 5.859, 5.17], [5.155, 7.275, 5.693], [0.322, 10.137, 7.188], [5.768, 9.261, 13.844], [5.084, 7.956, 11.577], [6.736, 7.377, 5.31], [6.57, 3.566, 10.855], [4.384, 8.617, 5.272], [4.37, 9.854, 7.818], [10.078, 8.545, 10.636], [9.833, 3.458, 10.488], [9.489, 6.884, 17.466], [8.979, 3.137, 5.847], [1.754, 7.396, 11.586], [10.008, 3.449, 8.882], [1.781, 9.504, 15.378], [7.377, 3.404, 18.24], [4.036, 3.355, 24.134], [2.493, 5.332, 21.616], [9.28, 1.944, 23.649], [4.039, 1.983, 25.609], [2.289, 4.473, 23.832], [3.407, 5.9, 17.334], [0.538, 3.358, 24.13], [3.095, 8.535, 17.472], [5.845, 10.065, 21.526], [2.481, 6.644, 19.92], [5.785, 1.944, 23.648], [4.034, 7.242, 25.58], [2.173, 3.938, 19.962], [5.329, 1.404, 20.78], [2.396, 1.324, 20.213], [2.292, 9.73, 23.82], [6.04, 6.886, 21.417], [5.804, 5.818, 15.36], [7.537, 4.803, 25.653], [7.813, 3.543, 22.009], [4.034, 4.8, 25.655], [0.54, 8.613, 24.101], [5.785, 5.951, 25.218], [9.285, 4.47, 23.838], [0.593, 4.657, 16.82], [4.043, 10.039, 25.639], [9.29, 0.688, 25.226], [4.066, 7.491, 18.94], [5.785, 4.471, 23.843], [0.539, 4.803, 25.647], [7.54, 8.609, 24.105], [3.889, 2.646, 20.293], [0.536, 7.243, 25.572], [5.782, 7.198, 23.626], [3.813, 3.647, 21.956], [9.324, 4.989, 21.608], [5.794, 9.727, 23.823], [2.289, 7.202, 23.622], [9.471, 9.036, 20.04], [5.347, 8.492, 20.223], [7.534, 1.985, 25.61], [0.541, 10.04, 25.639], [0.539, 1.984, 25.6], [9.369, 10.26, 21.583], [4.041, 8.61, 24.102], [7.534, 7.243, 25.581], [9.422, 3.523, 17.528], [4.175, 6.268, 21.878], [8.835, 1.639, 16.847], [6.122, 3.922, 13.406], [9.281, 7.199, 23.623], [7.544, 10.04, 25.644], [9.506, 3.891, 19.854], [10.287, 6.695, 18.823], [0.622, 8.906, 22.008], [2.288, 5.951, 25.211], [8.595, 5.534, 17.117], [7.534, 3.357, 24.136], [7.768, 6.027, 21.079], [9.177, 1.587, 14.808], [9.287, 5.951, 25.213], [0.506, 6.2, 21.511], [7.24, 8.598, 21.999], [5.792, 0.689, 25.227], [2.293, 1.946, 23.647], [0.538, 2.477, 20.382], [9.289, 9.728, 23.821], [2.292, 0.689, 25.225], [4.546, 3.372, 18.541], [2.174, 10.262, 21.617], [0.695, 7.751, 20.217], [6.796, 10.113, 16.433], [5.708, 0.908, 12.295], [2.568, 2.148, 16.282], [4.769, 1.037, 14.836], [2.564, 5.652, 12.559], [2.324, 7.338, 15.863], [3.804, 7.419, 13.887], [6.756, 8.0, 15.764], [5.623, 7.378, 17.48], [5.829, 1.412, 17.103], [4.0, 9.623, 22.135], [0.629, 2.484, 18.27], [2.76, 2.141, 14.213], [9.565, 5.112, 12.588], [3.554, 9.755, 12.645], [4.185, 0.596, 18.12], [3.704, 4.294, 14.392], [5.656, 3.432, 16.009], [2.163, 9.221, 19.913], [7.463, 2.352, 20.335], [8.777, 10.18, 18.059], [9.363, 1.212, 19.973], [0.498, 0.923, 21.789], [7.484, 1.818, 11.628], [5.375, 5.928, 19.578], [7.374, 1.052, 14.095], [2.331, 4.007, 17.657], [6.994, 0.658, 18.872], [6.015, 5.1, 17.712], [2.199, 10.636, 17.79], [0.519, 3.66, 22.026], [9.69, 5.643, 14.69], [1.4, 6.11, 14.308], [9.284, 3.543, 15.376], [8.373, 8.062, 17.454], [7.584, 0.625, 21.783], [0.357, 9.858, 17.83]]}, "run_times": ["melt and quench of 2 cells with the learned potential PET-MAD, 64 runs (180 atoms): 2,544 to 5,465 s each on 4 vCPUs (AMD EPYC, Intel Xeon).", "r²SCAN relaxation, 127 runs (180 atoms): 558 to 12,392 s each on 16 vCPUs (AMD EPYC, Intel Xeon).", "HSE06 single point, 4 runs (180 atoms): 775 to 987 s each on 16 vCPUs (AMD EPYC, Intel Xeon)."]}